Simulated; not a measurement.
{"series": "Films of Ta-terminated rock-salt TaN(111) between two crystals of Rh(111)", "what_changes": "the film's thickness", "about": "These values are gathered from the members' own records, and the series may have further members that aren't given here. A pair of members is compared in the methods that have both. The methods disagree on it if two put it in opposite orders, each by more than any stated margin, and it's otherwise too close to tell if one is within that margin. Signs are counted likewise. A percentage is null where the mean size is within the margin. Agreement between methods doesn't show that they're right.", "quantities": [{"quantity": "the specific resistance at 300 K, in fΩ m²", "methods_and_checks": ["Landauer transmission at zero bias between perfect leads, by plane-wave DFT, with every method on one structure. The value is 1/G − (1/G₁ + 1/G₂)/2, where G₁ and G₂ are the ballistic conductances of the two leads alone. This method missed its lab check. On sharp joins of 27 pairs of elemental metals, the main method differed from the resistances measured in cold, mostly sputtered multilayers by a factor of 1.8 on average, with 16 too high, and several off by over threefold. A magnet counted by a quarter of the sum of its two spins' resistances. Without the 4 pairs that mix most in those samples the mean factor was 1.6. Where two pairs' measurements differ by over 75%, it ordered them rightly 83% of the time. Through a layer of h-BN it was many orders of magnitude under the one measurement, whose transferred sheet may not have been in clean contact. We found no usable measurement for a conducting liner, a residue or a compound's join."], "members": [{"member": "3 atomic planes of Ta-terminated rock-salt TaN(111)", "note": "4:3:4 cells of Rh:TaN:Rh, with their closest rows of metal atoms 30° apart and strains of up to 0.1%. These values are for the TaN's ideal Ta face. The lowest form that we found with N moved out from beneath such a face (1 N at the upper face, where each plane has 3 sites) is 1.07 J/m² higher in r²SCAN (18% of that interface's work). So small a repeat can't show whether a smaller share would gain.", "r²SCAN": 1.01, "PBEsol": 0.998, "LAK": 1.04}, {"member": "7 atomic planes of Ta-terminated rock-salt TaN(111)", "note": "4:3:4 cells of Rh:TaN:Rh, with their closest rows of metal atoms 30° apart and strains of up to 0.1%. These values are for the TaN's ideal Ta face. The lowest form that we found with N moved out from beneath such a face (1 N at the upper face, where each plane has 3 sites) is 0.56 J/m² higher in r²SCAN (9% of that interface's work). So small a repeat can't show whether a smaller share would gain.", "r²SCAN": 1.26, "PBEsol": 1.17, "LAK": 1.32}, {"member": "11 atomic planes of Ta-terminated rock-salt TaN(111)", "note": "4:3:4 cells of Rh:TaN:Rh, with their closest rows of metal atoms 30° apart and strains of up to 0.1%. These values are for the TaN's ideal Ta face. The lowest form that we found with N moved out from beneath such a face (1 N at the lower face, where each plane has 3 sites) is 0.59 J/m² higher in r²SCAN (10% of that interface's work). So small a repeat can't show whether a smaller share would gain.", "r²SCAN": 1.78, "PBEsol": 1.67, "LAK": 1.85}, {"member": "15 atomic planes of Ta-terminated rock-salt TaN(111)", "note": "4:3:4 cells of Rh:TaN:Rh, with their closest rows of metal atoms 30° apart and strains of up to 0.1%. These values are for the TaN's ideal Ta face. The lowest form that we found with N moved out from beneath such a face (1 N at the upper face, where each plane has 3 sites) is 0.58 J/m² higher in r²SCAN (10% of that interface's work). So small a repeat can't show whether a smaller share would gain.", "r²SCAN": 1.86, "PBEsol": 1.73, "LAK": 1.94}], "agreement": {"margin": 0.02, "all methods": {"on_each_member's_sign": {"agree": 4, "disagree": 0}, "on_each_pair's_order": {"agree": 6, "disagree": 0}}, "PBEsol against r²SCAN": {"on_each_member's_sign": {"agree": 4, "disagree": 0}, "on_each_pair's_order": {"agree": 6, "disagree": 0}, "mean_difference": -0.0855, "mean_absolute_difference_as_percent_of_the_mean_size": 5.8, "mean_absolute_difference_in_changes_between_members_as_percent_of_their_mean_size": 12.2}, "LAK against r²SCAN": {"on_each_member's_sign": {"agree": 4, "disagree": 0}, "on_each_pair's_order": {"agree": 6, "disagree": 0}, "mean_difference": 0.06, "mean_absolute_difference_as_percent_of_the_mean_size": 4.1, "mean_absolute_difference_in_changes_between_members_as_percent_of_their_mean_size": 5.2}}}, {"quantity": "the work of adhesion (the least, where several interfaces were parted), in J/m²", "methods_and_checks": ["Plane-wave DFT, at 0 K, with the other methods as single points. Works of adhesion missed our lab check, on 12 similar pairs, nearly all with Cu. Clean cells at 0 K differed from the measurements, most of which were made hot, by 99% of their size on average (10 too high)."], "members": [{"member": "3 atomic planes of Ta-terminated rock-salt TaN(111)", "note": "4:3:4 cells of Rh:TaN:Rh, with their closest rows of metal atoms 30° apart and strains of up to 0.1%. These values are for the TaN's ideal Ta face. The lowest form that we found with N moved out from beneath such a face (1 N at the upper face, where each plane has 3 sites) is 1.07 J/m² higher in r²SCAN (18% of that interface's work). So small a repeat can't show whether a smaller share would gain.", "r²SCAN": 6.0, "PBEsol": 6.14, "RPBE": 5.16}, {"member": "7 atomic planes of Ta-terminated rock-salt TaN(111)", "note": "4:3:4 cells of Rh:TaN:Rh, with their closest rows of metal atoms 30° apart and strains of up to 0.1%. These values are for the TaN's ideal Ta face. The lowest form that we found with N moved out from beneath such a face (1 N at the upper face, where each plane has 3 sites) is 0.56 J/m² higher in r²SCAN (9% of that interface's work). So small a repeat can't show whether a smaller share would gain.", "r²SCAN": 5.95, "PBEsol": 6.15, "RPBE": 5.12}, {"member": "11 atomic planes of Ta-terminated rock-salt TaN(111)", "note": "4:3:4 cells of Rh:TaN:Rh, with their closest rows of metal atoms 30° apart and strains of up to 0.1%. These values are for the TaN's ideal Ta face. The lowest form that we found with N moved out from beneath such a face (1 N at the lower face, where each plane has 3 sites) is 0.59 J/m² higher in r²SCAN (10% of that interface's work). So small a repeat can't show whether a smaller share would gain.", "r²SCAN": 5.95, "PBEsol": 6.17, "RPBE": 5.13}, {"member": "15 atomic planes of Ta-terminated rock-salt TaN(111)", "note": "4:3:4 cells of Rh:TaN:Rh, with their closest rows of metal atoms 30° apart and strains of up to 0.1%. These values are for the TaN's ideal Ta face. The lowest form that we found with N moved out from beneath such a face (1 N at the upper face, where each plane has 3 sites) is 0.58 J/m² higher in r²SCAN (10% of that interface's work). So small a repeat can't show whether a smaller share would gain.", "r²SCAN": 5.95, "PBEsol": 6.17, "RPBE": 5.13}], "agreement": {"margin": 0.05, "all methods": {"on_each_member's_sign": {"agree": 4, "disagree": 0}, "on_each_pair's_order": {"agree": 0, "disagree": 0, "too_close_to_tell": 6}}, "PBEsol against r²SCAN": {"on_each_member's_sign": {"agree": 4, "disagree": 0}, "on_each_pair's_order": {"agree": 0, "disagree": 0, "too_close_to_tell": 6}, "mean_difference": 0.195, "mean_absolute_difference_as_percent_of_the_mean_size": 3.3, "mean_absolute_difference_in_changes_between_members_as_percent_of_their_mean_size": null}, "RPBE against r²SCAN": {"on_each_member's_sign": {"agree": 4, "disagree": 0}, "on_each_pair's_order": {"agree": 0, "disagree": 0, "too_close_to_tell": 6}, "mean_difference": -0.828, "mean_absolute_difference_as_percent_of_the_mean_size": 13.9, "mean_absolute_difference_in_changes_between_members_as_percent_of_their_mean_size": null}}}]}